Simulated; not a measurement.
{"series": "Capture at the levels of Fe_Al in α-Al₂O₃", "what_changes": "the charge", "about": "These values are gathered from the members' own records, and the series may have further members that aren't given here. A pair of members is compared in the methods that have both. The methods disagree on it if two put it in opposite orders, each by more than any stated margin, and it's otherwise too close to tell if one is within that margin. Signs are counted likewise. A percentage is null where the mean size is within the margin. Agreement between methods doesn't show that they're right.", "quantities": [{"quantity": "the level above the valence band, in eV", "methods_and_checks": ["DFT, in supercells of 120 to 224 sites, with the screened hybrid HSE06, r²SCAN with 1/ε∞ of exact exchange (DD-r²SCAN), the middle-range hybrid HISS and plain r²SCAN. Each has its own band edges and its own curves, along the line between the two charges' minima. A small v is a vacancy. HSE06's levels passed their lab check, missing 55 measured ones, mostly in Si, Ge and GaN, by 0.13 eV on average (10% of the gap), while HISS's and r²SCAN's failed it. HSE06's differences within a host missed by 0.14 eV, nearly their own mean size, its only three in oxides were about 0.4 eV too shallow, and no gate oxide or silicon nitride was checked."], "members": [{"member": "(+2/+1)", "HSE06": 0.57, "DD-r²SCAN": 1.31, "HISS": 0.62, "r²SCAN": 0.41}, {"member": "(0/-1)", "HSE06": 4.22, "DD-r²SCAN": 5.33, "HISS": 4.52, "r²SCAN": 3.72}, {"member": "(-1/-2)", "HSE06": 7.53, "DD-r²SCAN": 8.92, "HISS": 8.2, "r²SCAN": 6.56}], "agreement": {"margin": 0.03, "all methods": {"on_each_member's_sign": {"agree": 3, "disagree": 0}, "on_each_pair's_order": {"agree": 3, "disagree": 0}}, "DD-r²SCAN against HSE06": {"on_each_member's_sign": {"agree": 3, "disagree": 0}, "on_each_pair's_order": {"agree": 3, "disagree": 0}, "mean_difference": 1.08, "mean_absolute_difference_as_percent_of_the_mean_size": 26.3, "mean_absolute_difference_in_changes_between_members_as_percent_of_their_mean_size": 9.3}, "HISS against HSE06": {"on_each_member's_sign": {"agree": 3, "disagree": 0}, "on_each_pair's_order": {"agree": 3, "disagree": 0}, "mean_difference": 0.34, "mean_absolute_difference_as_percent_of_the_mean_size": 8.3, "mean_absolute_difference_in_changes_between_members_as_percent_of_their_mean_size": 8.9}, "r²SCAN against HSE06": {"on_each_member's_sign": {"agree": 3, "disagree": 0}, "on_each_pair's_order": {"agree": 3, "disagree": 0}, "mean_difference": -0.543, "mean_absolute_difference_as_percent_of_the_mean_size": 13.2, "mean_absolute_difference_in_changes_between_members_as_percent_of_their_mean_size": 11.6}}}, {"quantity": "the mean of the two charges' relaxation energies, in eV", "methods_and_checks": ["DFT, in supercells of 120 to 224 sites, with the screened hybrid HSE06, r²SCAN with 1/ε∞ of exact exchange (DD-r²SCAN), the middle-range hybrid HISS and plain r²SCAN. Each has its own band edges and its own curves, along the line between the two charges' minima. A small v is a vacancy. These missed their lab check: 20 in HSE06, mostly in GaN, were too large by 0.17 eV on average (53% of their mean), as an offset and not a factor, though changes within a host were good to 28%."], "members": [{"member": "(+2/+1)", "HSE06": 0.87, "DD-r²SCAN": 0.86, "HISS": 0.92, "r²SCAN": 0.81}, {"member": "(0/-1)", "HSE06": 1.13, "DD-r²SCAN": 1.21, "HISS": 1.2, "r²SCAN": 1.07}, {"member": "(-1/-2)", "HSE06": 1.16, "DD-r²SCAN": 1.23, "HISS": 1.22, "r²SCAN": 1.12}], "agreement": {"margin": 0.03, "all methods": {"on_each_member's_sign": {"agree": 3, "disagree": 0}, "on_each_pair's_order": {"agree": 2, "disagree": 0}}, "DD-r²SCAN against HSE06": {"on_each_member's_sign": {"agree": 3, "disagree": 0}, "on_each_pair's_order": {"agree": 2, "disagree": 0}, "mean_difference": 0.0467, "mean_absolute_difference_as_percent_of_the_mean_size": 5.1, "mean_absolute_difference_in_changes_between_members_as_percent_of_their_mean_size": 31.0}, "HISS against HSE06": {"on_each_member's_sign": {"agree": 3, "disagree": 0}, "on_each_pair's_order": {"agree": 2, "disagree": 0}, "mean_difference": 0.06, "mean_absolute_difference_as_percent_of_the_mean_size": 5.7, "mean_absolute_difference_in_changes_between_members_as_percent_of_their_mean_size": 6.9}, "r²SCAN against HSE06": {"on_each_member's_sign": {"agree": 3, "disagree": 0}, "on_each_pair's_order": {"agree": 2, "disagree": 0}, "mean_difference": -0.0533, "mean_absolute_difference_as_percent_of_the_mean_size": 5.1, "mean_absolute_difference_in_changes_between_members_as_percent_of_their_mean_size": 6.9}}}, {"quantity": "the classical barrier to capturing an electron, in eV, where the level is in the gap and the curves give one under 2.5", "methods_and_checks": ["DFT, in supercells of 120 to 224 sites, with the screened hybrid HSE06, r²SCAN with 1/ε∞ of exact exchange (DD-r²SCAN), the middle-range hybrid HISS and plain r²SCAN. Each has its own band edges and its own curves, along the line between the two charges' minima. A small v is a vacancy. These missed their lab check: half of 16 in HSE06 were 0.12 to 2.3 eV where the measured activation energy is under 0.09, so a high one doesn't show that the real capture is slow."], "members": [{"member": "(+2/+1)", "note": "HSE06's is over 2.5."}, {"member": "(0/-1)", "note": "HSE06's and r²SCAN's rest on an extended curve."}, {"member": "(-1/-2)", "HSE06": 0.07, "DD-r²SCAN": 0.0, "HISS": 0.0, "r²SCAN": 0.06}]}, {"quantity": "the classical barrier to capturing a hole, in eV, where the level is in the gap and the curves give one under 2.5", "methods_and_checks": ["DFT, in supercells of 120 to 224 sites, with the screened hybrid HSE06, r²SCAN with 1/ε∞ of exact exchange (DD-r²SCAN), the middle-range hybrid HISS and plain r²SCAN. Each has its own band edges and its own curves, along the line between the two charges' minima. A small v is a vacancy. These missed their lab check: half of 16 in HSE06 were 0.12 to 2.3 eV where the measured activation energy is under 0.09, so a high one doesn't show that the real capture is slow."], "members": [{"member": "(+2/+1)", "HSE06": 0.02, "DD-r²SCAN": 0.08, "HISS": 0.02, "r²SCAN": 0.05}, {"member": "(0/-1)"}, {"member": "(-1/-2)", "note": "HSE06's is over 2.5."}]}]}